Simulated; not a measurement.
{"step": "Ni(CH3)Cl* + H* → NiCl* + CH4*", "face": "Ni(111)", "about": "Part of a network of reactions for the thermal atomic layer deposition of Ni on itself. The slab was cut from the crystal at rev-vdW-DF2's lattice (a = 3.497 Å), and is 6.1 Å thick, with its lowest 50% of atoms held. It's a magnet in rev-vdW-DF2, with up to 0.7 μB on an atom, and the learned potentials that proposed its structures take no spin. In rev-vdW-DF2's tests of this slab with Cl, CO and an adatom, a finer k-mesh than the energies' moved an energy of adsorption by up to 0.01 eV (0.8%), a wider cell (where the site was the same) by 0.007 eV (0.4%), and more held layers by 0.01 eV (0.6%), where the percentages are of those energies' mean size. r²SCAN+rVV10 makes the clean slab a stronger magnet than rev-vdW-DF2 does (0.81 μB an atom against 0.65), and can stand apart on it: counted from CH₄ and H₂, it puts a C atom 0.48 eV higher, against at most 0.13 on the pure metals without spin.", "method": "Plane-wave PAW DFT in our DFT code. rev-vdW-DF2 made the structures and vibrations, from starts that learned potentials proposed, and r²SCAN+rVV10, optB88-vdW and RPBE are single points on those structures. optB88-vdW is close kin to rev-vdW-DF2, so their agreement shows little, and RPBE has no dispersion, so it binds large fragments too weakly. A star marks what is adsorbed. Each fragment is alone in its cell on a clean face, where a film that grows is crowded and rough. Energies are electronic, with no zero-point energy unless they say so. The slab is Ni64, with its lowest 32 atoms held, in a cell of 0.85 nm² by 22.5 Å, with a dipole correction. Its k-mesh is 2×2 shifted for structures and 3×3 shifted for energies, which are extrapolated from a Gaussian smearing of 0.2 eV. Each energy had a search for lower electronic states. rev-vdW-DF2's also tested for a magnet, and the other methods have spin only where it found one. Wavenumbers are with the slab held still, so by the reduced mass the stretch of a bond to one of its atoms is too low, by up to about half where that atom is much the lighter. Reactants and products are each at their lowest found, and apart, from runs that aren't among those timed here. Atoms count as bonded within 1.22 times the sum of their covalent radii plus 0.1 Å, and hollows of different stacking aren't told apart.", "search": "The learned potential PET-MAD began 18 scans and 40 guesses with the bonds half made, and refined the lowest, which it also tried at 24 other places. Another learned potential climbed from 32 copies of the lowest tops. DFT tried 3 of the lowest paths, and a lower one may exist. Moves between sites and conformers are taken to be faster than the step. One calculator jumped between all these structures, which is the likely cause of any warning on its trajectory's energy.", "known_errors": ["Against 15 barriers of small molecules on Ru, Rh, Ir and NiAl, derived from measurements (three are those of functionals that match molecular beams, one of them RPBE), the mean absolute error was 0.41 eV (46% of the mean size) in rev-vdW-DF2, 0.50 (55%) in r²SCAN+rVV10, 0.35 (39%) in optB88-vdW and 0.16 (18%) in RPBE. On average rev-vdW-DF2 put the 7 from the gas 0.56 eV (77%) too low, the 5 splittings on the surface 0.29 eV (31%) too low and the 3 recombinations 0.28 eV (22%) too high. In rev-vdW-DF2, 29 differences between them of over 0.2 eV (0.87 on average) were 58% off, and 86% had the right sign. So rev-vdW-DF2 missed our pass mark (0.2 eV and 25%, with differences under 50% off and 85% right in sign). RPBE met it. Trends between faces are barely tested. No measured case had a halogen, a precursor or a large ligand, or was on Mo or a silicide.", "In all 26 whole reactions that were checked against tabulated enthalpies (of metal halides, carbonyls and RuO₄), all four methods put the way from the gaseous precursor to the film too far uphill, by a mean 1.6 to 1.9 eV a molecule (47% to 57% of the mean size). Their spread doesn't show this error, and how it's shared among the steps is unknown.", "A random 162 steps were searched again on PET-MAD alone, about three times as hard and from another seed. In rev-vdW-DF2 its top was over 0.1 eV lower (about 14% of a typical barrier) in 24, and that much higher in 11. Only 10 of the lower ones were converged saddles that lead to the products, and those were at most 0.5 eV lower.", "As a test of the program alone, VASP made r²SCAN+rVV10 single points on the same structures for 1099 steps of smaller fragments without spin. Its barriers differed from our DFT code's by a mean 0.004 eV (0.6% of their mean size), and by at most 0.03."], "outcome": "The top is a saddle that was converged on DFT's forces, with a negative curvature along its mode. DFT relaxations from its two sides gave the structures before and after it. Those could stop at 0.05 eV/Å, so either may be a shelf and no true minimum. It's the highest point of a path of several stages, not all of which DFT followed.", "top_above_the_reactants_eV": {"rev-vdW-DF2": 0.58, "r²SCAN+rVV10": 0.61, "optB88-vdW": 0.55, "RPBE": 0.38, "range": "0.23 eV, 43% of their mean size (0.06 eV without RPBE)"}, "reaction_energy_eV": {"rev-vdW-DF2": 0.28, "r²SCAN+rVV10": 0.3, "optB88-vdW": 0.16, "RPBE": -0.19, "range": "0.49 eV, 211% of their mean size (0.14 eV without RPBE)", "signs": "differ, but only by RPBE's"}, "rates": {"about": "By transition-state theory, at kT/h over the highest in free energy of the top and the two sides, with no tunnelling, diffusion or count of equivalent paths. Where two fragments meet, a constant is per site, and is to be multiplied by both coverages. The adsorbate's atoms vibrate harmonically on a rigid slab, with imaginary modes and those under 50 cm⁻¹ raised to that, which understates the entropy of what is loosely bound.", "°C": [200, 300, 400], "forward": {"rev-vdW-DF2_zero_point_change_to_the_top_eV": 0.0, "rev-vdW-DF2_prefactor_over_the_top_at_300_°C_per_s": "3.2e+13", "log10_rate_constant_per_s": {"rev-vdW-DF2": [7.2, 8.4, 9.2], "r²SCAN+rVV10": [7.0, 8.2, 9.0], "optB88-vdW": [7.5, 8.6, 9.4], "RPBE": [9.4, 10.2, 10.7], "range": [2.4, 2.0, 1.7], "range_without_RPBE": [0.5, 0.4, 0.4]}}, "backward": {"rev-vdW-DF2_zero_point_change_to_the_top_eV": -0.12, "rev-vdW-DF2_prefactor_over_the_top_at_300_°C_per_s": "3.9e+10", "log10_rate_constant_per_s": {"rev-vdW-DF2": [8.6, 8.9, 9.2], "r²SCAN+rVV10": [8.6, 8.9, 9.2], "optB88-vdW": [7.7, 8.2, 8.5], "RPBE": [5.9, 6.7, 7.2], "range": [2.7, 2.2, 2.0], "range_without_RPBE": [0.9, 0.7, 0.7]}}}, "in_rev-vdW-DF2": {"apart": {"Ni(CH3)Cl*": "Ni to 3 Ni; C to 1 Ni; Cl to 1 Ni", "H*": "H to 3 Ni", "NiCl*": "Ni to 3 Ni; Cl to 1 Ni", "CH4*": "no bond to the slab"}, "along_the_path": {"before": {"eV_against_the_top_on_the_structures_mesh": -0.11, "parting_Ni1–C2_Å": 1.94, "forming_C2–H7_Å": 2.19, "bonded": "Ni to 3 Ni; Cl to 1 Ni; H to 1 Ni"}, "top": {"eV_against_the_top_on_the_structures_mesh": 0.0, "parting_Ni1–C2_Å": 1.97, "forming_C2–H7_Å": 1.62, "bonded": "Ni to 3 Ni; Cl to 1 Ni; H to 1 Ni"}, "after": {"eV_against_the_top_on_the_structures_mesh": -0.42, "parting_Ni1–C2_Å": 2.45, "forming_C2–H7_Å": 1.13, "bonded": "Ni to 3 Ni; Cl to 1 Ni"}}, "at_the_top": {"bonds_to_the_slab_Å": {"Ni1–Ni(s)": [2.35, 2.35, 2.49], "Cl6–Ni(s)": [2.25], "H7–Ni(s)": [1.77]}, "own_bonds_Å": {"Ni1–C2": 1.97, "C2–H3": 1.1, "C2–H4": 1.1, "C2–H5": 1.09, "Ni1–Cl6": 2.21, "Ni1–H7": 1.53}, "bader_charge_e": -0.23, "bader_charges_e": {"Ni1": 0.37, "C2": -0.18, "H3": 0.04, "H4": 0.04, "H5": 0.04, "Cl6": -0.49, "H7": -0.05}, "work_function_eV": {"clean": 5.33, "with_it": 4.93}, "d_band_centre_of_the_bonded_atoms_when_clean_eV": -1.46, "moment_of_the_cell_μB": {"clean": 41.45, "with_it": 41.68}, "largest_move_of_a_slab_atom_Å": 0.17, "wavenumbers_cm-1": "532i 46 56 58 126 140 160 198 226 271 323 461 712 852 1164 1364 1404 1689 2935 3039 3052", "structure_Å": "Ni1 0.00 0.00 1.88; C2 1.05 -0.60 3.44; H3 1.22 0.39 3.89; H4 0.23 -1.15 3.93; H5 1.97 -1.19 3.47; Cl6 -1.87 1.07 2.39; H7 1.33 -0.75 1.85; Ni(s) 1.51 -0.87 0.10; Ni(s) 0.33 1.31 -0.05; Ni(s) -0.97 -0.94 -0.05; Ni(s) -2.16 1.25 0.17"}}, "run_times": ["a search for a fragment's poses with the learned potential PET-MAD (70 atoms): 756 s on 16 vCPUs (Intel Xeon).", "a search for a step's saddles with the learned potential PET-MAD (71 atoms): 1,598 s on 16 vCPUs (AMD EPYC).", "rev-vdW-DF2 search for a saddle and its ends in our DFT code, with the learned potential PET-MAD choosing the steps (71 atoms): 1,482 s on 16 vCPUs (AMD EPYC).", "rev-vdW-DF2 relaxation of a slab in our DFT code (64 atoms): 78 s on 16 vCPUs (AMD EPYC).", "rev-vdW-DF2 single point on a slab in our DFT code, with a search for lower electronic states, 3 runs (64 to 71 atoms): 145 to 202 s each on 16 vCPUs (AMD EPYC, Intel Xeon).", "r²SCAN+rVV10 single point on a slab in our DFT code, with a search for lower electronic states, 2 runs (64 to 71 atoms): 380 to 550 s each on 16 vCPUs (AMD EPYC, Intel Xeon).", "optB88-vdW single point on a slab in our DFT code, with a search for lower electronic states, 2 runs (64 to 71 atoms): 158 to 327 s each on 16 vCPUs (AMD EPYC, Intel Xeon).", "RPBE single point on a slab in our DFT code, with a search for lower electronic states, 2 runs (64 to 71 atoms): 289 to 316 s each on 16 vCPUs (Intel Xeon).", "searches for saddles and their ends with a learned potential, and not DFT (71 atoms): 30 s on one shared H100.", "rev-vdW-DF2 force constants of an adsorbate by finite differences in our DFT code, 2 runs (71 atoms): 446 to 589 s each on 16 vCPUs (AMD EPYC)."]}